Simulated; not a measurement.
{"what": "The least recoil energy that knocks SiCl off a surface, as in sputtering and in the ion step of plasma atomic layer etching", "surface": "bare α-quartz SiO₂(0001), closed by siloxane bridges, then modified (added HCl: 1 in the cell, or 0.7 per nm²)", "kick": "It's given to the group SiCl, led by its Si, along the outward normal. All its atoms get the same velocity, whereas a real collision usually hits one. Of a recoil of the Si alone, only 44% would be the motion of the group as a whole, so its threshold could be quite different.", "series": "Other records change the material, its ending, the modifier, its coverage, the kicked atoms or the angle.", "method": "Born–Oppenheimer molecular dynamics in plane-wave PAW DFT, with r²SCAN in VASP, a cutoff of 400 eV and no dipole correction. It has Γ alone, Gaussian smearing of 0.08 eV, whose free energy it follows, and the PAW files Cl, H, O and Si.", "search": "The kicked atoms are given one common velocity, and the rest start still, at 0 K. Velocity Verlet moves them on VASP's forces, with no thermostat and a time step that keeps each move under about 0.1 Å. As bonds stretch, the electrons are solved again from spin-polarised starts, and a lower state is taken. A trial near the threshold then goes back to about where that state became the lower. The energy that it still gains is added to the outward motion of the kicked atoms and their ligands. A trial ends once the leading atom has turned back, or has come clear, with whatever it carries, by 2.5 Å more than the covalent radii's sum and at least 4 Å, or by 0.8 Å less once it's over the whole slab and pulled by under 0.2 eV/Å. One that does neither in 1.6 ps or 700 steps, or that nears the slab's next image, counts as not leaving. One that is clear counts as leaving if it has energy to spare. That is its kinetic energy along the normal, less the binding that remains and the numerical drift of the total energy, of which a hot molecule, or one with atoms that weren't kicked, is charged only its rise's share. The binding comes from the slab and the fragment calculated apart, each neutral and as it stands. Kicks are tried until one that takes it off and one that doesn't lie within 6%. That assumes that a stronger kick never does less, which can fail where the atom runs into others or can take them with it. Where that seemed likely, a weaker kick was tried too.", "limits": "This is one site and one direction, and counts only the first flight. What leaves is taken to be neutral, and the electrons stay in their lowest state that was found. Their total spin is free to change, which a real flight may be too quick for, and would then cost more. There are no vibrations, which would spread the threshold, and no spin–orbit coupling, which would lower it for a heavy open-shell atom. It isn't the ion energy at which sputtering begins, since an ion passes on only part of its energy, and that has to be turned outwards.", "check_against_measurements": "Three thresholds in r²SCAN were checked against electron-beam damage. A threshold's largest part is the energy to free an atom, which was checked by 24 elements' cohesive energies, without zero-point or spin–orbit terms. In r²SCAN those are a mean of 0.36 eV (6%) off, and the differences between elements 0.51 eV (25%), of which 94% have the right sign. The three thresholds meet the marks that were set beforehand, and those differences miss theirs, of 20%. Neither check has a surface of this sort, so it's unchecked.", "slab": "ClH₁₅O₇₇Si₃₅, over 144 Å². The slab was cut from the bulk crystal, with five planes of Si. Its lowest layers are held at the bulk's places, and their cut bonds are capped with OH. Its top was annealed with the learned potential PET-MAD-S 1.6, and r²SCAN+rVV10 then chose among several forms. Of the surface before its modification: Its highest filled level lies at its back. The modified layer is the lowest, in r²SCAN+rVV10 in our DFT code, of those that learned potentials proposed after 4,151 trial structures. A plasma leaves a layer that is less ordered, and often thicker. Its lattice is r²SCAN+rVV10's, from our DFT code. Its free atoms were relaxed in r²SCAN in VASP, to a largest force of 0.04 eV/Å.", "threshold_in_r²SCAN": {"eV": 35.6, "between_eV": [34.66, 36.61], "found": "as the middle of those two kicks, to within 2.7%", "the_Si_leaves_just_above_it_as": "SiCl, so stretched that it may come apart", "ratio_to_the_frozen_removal_energy": 2.28}, "doubts": ["Some of these results are doubtful; see the notes after them."], "the_kicked_atoms": {"about": "In r²SCAN, before the kick. Bonds are judged by distance, up to 1.25 times the covalent radii's sum, but none is counted between a compound's cations, and only one for an H on a non-metal. Bader's charges scatter by about 0.1 e between like atoms.", "kicked_mass_Da": 63.5, "depth_of_the_Si_under_the_highest_atom_Å": 1.94, "bonds_to_the_rest_Å": {"Si–O": [1.61, 1.61, 1.62]}, "bonds_within_the_group_Å": {"Si–Cl": [2.01]}, "Bader_charges_e": {"the_kicked_Si": 3.17, "the_whole_group": 2.43, "mean_of_the_atoms_that_hold_it": {"O": -1.61}}, "the_slab's_gap_on_these_k_points_eV": 6.37}, "frozen_removal_energy": {"about": "The energy to take the kicked atoms far away with every atom frozen, theirs and the slab's, as single points on the r²SCAN structure. The slab and the free atoms are each neutral, and each the lowest that a few starting spins led to. The other methods start from r²SCAN's electronic states, and only rVV10 has long-range dispersion. Nothing relaxes, so it's more than a desorption energy.", "eV": {"r²SCAN": 15.63, "r²SCAN+rVV10": 15.82, "PBEsol": 15.8, "RPBE": 14.26, "HSE06": 15.54}, "the_methods": "agree that it costs energy", "spread_eV": 1.57, "spread_%_of_r²SCAN's": 10.0, "moments_in_r²SCAN_μB": {"free SiCl": 1, "the slab that is left": 3.0}}, "trials_in_r²SCAN": [{"kick_eV": 22.18, "outcome": "the Si turned back", "kicked_atoms_that_tore_off_the_Si": ["Cl"], "others_that_flew_clear_and_were_taken_out": ["Cl, with 6.77 eV along the normal"], "after_fs": 50, "steps_calculated": 47, "highest_rise_of_the_group's_centre_Å": 2.28, "gained_by_changes_of_spin_state_eV": 0.02, "drift_of_the_total_energy_%_of_the_kick": 0.7}, {"kick_eV": 27.73, "outcome": "the Si turned back", "kicked_atoms_that_tore_off_the_Si": ["Cl"], "others_that_flew_clear_and_were_taken_out": ["Cl, with 10.71 eV along the normal"], "after_fs": 58, "steps_calculated": 63, "highest_rise_of_the_group's_centre_Å": 2.76, "gained_by_changes_of_spin_state_eV": 0.02, "drift_of_the_total_energy_%_of_the_kick": 0.6}, {"kick_eV": 34.66, "outcome": "the Si turned back", "kicked_atoms_that_tore_off_the_Si": ["Cl"], "others_that_flew_clear_and_were_taken_out": ["Cl, with 12.5 eV along the normal"], "after_fs": 86, "steps_calculated": 84, "highest_rise_of_the_group's_centre_Å": 3.81, "gained_by_changes_of_spin_state_eV": 0.07, "drift_of_the_total_energy_%_of_the_kick": 0.3}, {"kick_eV": 36.61, "outcome": "SiCl leaves, and is so stretched that it may come apart", "kicked_atoms_that_tore_off_the_Si": ["Cl"], "after_fs": 86, "steps_calculated": 89, "highest_rise_of_the_group's_centre_Å": 5.04, "kinetic_energy_along_the_normal_eV": 13.13, "binding_that_remains_eV": 0.32, "spare_eV": 12.74, "gained_by_changes_of_spin_state_eV": 0.12, "drift_of_the_total_energy_%_of_the_kick": 0.3}, {"kick_eV": 38.67, "outcome": "SiCl leaves, and is so stretched that it may come apart", "after_fs": 65, "steps_calculated": 72, "highest_rise_of_the_group's_centre_Å": 5.34, "kinetic_energy_along_the_normal_eV": 17.09, "binding_that_remains_eV": 0.31, "spare_eV": 16.64, "gained_by_changes_of_spin_state_eV": 0.16, "drift_of_the_total_energy_%_of_the_kick": 0.4}, {"kick_eV": 43.15, "outcome": "SiCl leaves", "after_fs": 54, "steps_calculated": 66, "highest_rise_of_the_group's_centre_Å": 5.02, "kinetic_energy_along_the_normal_eV": 23.27, "binding_that_remains_eV": 0.4, "spare_eV": 22.74, "gained_by_changes_of_spin_state_eV": 0.05, "drift_of_the_total_energy_%_of_the_kick": 0.4}, {"kick_eV": 53.72, "outcome": "SiCl leaves", "after_fs": 43, "steps_calculated": 60, "highest_rise_of_the_group's_centre_Å": 4.71, "kinetic_energy_along_the_normal_eV": 35.34, "binding_that_remains_eV": 0.63, "spare_eV": 34.56, "gained_by_changes_of_spin_state_eV": 0.02, "drift_of_the_total_energy_%_of_the_kick": 0.3}], "tests_of_the_method": {"The frozen removal energy in r²SCAN on a shifted 2×2 mesh": {"eV": 15.63, "difference_eV": 0.0, "difference_%": 0.0}}, "structure": {"about": "In Å, with atoms counted from 0.", "cell": [[12.878, 0.0, 0.0], [-6.439, 11.153, 0.0], [0.0, 0.0, 24.6]], "symbols": ["Si", "Si", "Si", "Si", "Si", "Si", "Si", "O", "O", "O", "O", "O", "O", "O", "O", "O", "O", "O", "O", "O", "O", "Si", "Si", "Si", "Si", "Si", "Si", "Si", "O", "O", "O", "O", "O", "O", "O", "O", "O", "O", "O", "O", "O", "O", "H", "H", "H", "H", "H", "H", "H", "H", "H", "H", "H", "H", "H", "H", "O", "O", "O", "O", "O", "O", "O", "O", "O", "O", "O", "O", "O", "O", "Si", "Si", "Si", "Si", "Si", "Si", "Si", "O", "O", "O", "O", "O", "O", "O", "O", "O", "O", "O", "O", "O", "O", "Si", "Si", "Si", "Si", "Si", "Si", "Si", "O", "O", "O", "O", "O", "O", "O", "O", "O", "O", "O", "O", "O", "O", "Si", "Si", "Si", "Si", "Si", "Si", "Si", "O", "O", "O", "O", "O", "O", "O", "H", "Cl"], "positions": [[-0.493, 2.562, 3.098], [-1.413, 7.342, 3.098], [4.106, 0.968, 3.098], [3.186, 5.748, 3.098], [2.267, 10.528, 3.098], [7.786, 4.155, 3.098], [6.866, 8.935, 3.098], [0.478, 3.7, 3.697], [-0.442, 8.48, 3.697], [5.077, 2.107, 3.697], [4.157, 6.887, 3.697], [9.677, 0.514, 3.697], [8.757, 5.293, 3.697], [-5.042, 10.073, 3.697], [-2.709, 11.097, 4.291], [2.81, 4.724, 4.291], [1.891, 9.504, 4.291], [7.41, 3.131, 4.291], [6.49, 7.911, 4.291], [-0.869, 1.538, 4.291], [-1.789, 6.317, 4.291], [-3.974, 10.299, 4.89], [1.545, 3.926, 4.89], [0.625, 8.706, 4.89], [6.144, 2.333, 4.89], [5.224, 7.113, 4.89], [10.744, 0.739, 4.89], [-3.054, 5.519, 4.89], [0.299, 1.628, 2.0], [-0.621, 6.408, 2.0], [4.898, 0.035, 2.0], [3.978, 4.815, 2.0], [3.058, 9.595, 2.0], [8.578, 3.222, 2.0], [7.658, 8.001, 2.0], [-1.658, 3.46, 2.441], [-2.578, 8.24, 2.441], [2.942, 1.867, 2.441], [2.022, 6.647, 2.441], [7.541, 0.274, 2.441], [6.621, 5.054, 2.441], [5.701, 9.833, 2.441], [0.004, 0.703, 2.009], [-0.916, 5.483, 2.009], [-1.836, 10.263, 2.009], [3.683, 3.89, 2.009], [2.764, 8.669, 2.009], [8.283, 2.296, 2.009], [7.363, 7.076, 2.009], [10.314, 3.192, 2.192], [-3.484, 7.972, 2.192], [2.035, 1.599, 2.192], [1.115, 6.379, 2.192], [6.634, 0.006, 2.192], [5.714, 4.786, 2.192], [4.794, 9.565, 2.192], [1.988, 2.517, 5.546], [0.995, 7.245, 5.455], [6.622, 0.901, 5.46], [5.598, 5.662, 5.477], [4.709, 10.443, 5.449], [10.2, 4.068, 5.475], [-3.599, 8.853, 5.474], [-4.624, 11.159, 6.101], [0.909, 4.76, 6.112], [0.082, 9.531, 6.152], [5.539, 3.163, 6.135], [4.607, 7.956, 6.124], [10.15, 1.569, 6.137], [-3.617, 6.373, 6.142], [1.826, 1.47, 6.755], [0.892, 6.251, 6.712], [-0.241, 11.026, 6.644], [5.519, 4.662, 6.731], [4.572, 9.456, 6.706], [10.099, 3.066, 6.728], [-3.649, 7.87, 6.741], [0.53, 1.621, 7.709], [-0.414, 6.343, 7.675], [-1.808, 10.993, 6.967], [4.205, 4.728, 7.688], [3.229, 9.627, 7.619], [8.769, 3.144, 7.658], [7.911, 7.962, 7.691], [3.079, 1.679, 7.811], [2.139, 6.59, 7.681], [7.022, 0.305, 7.961], [6.751, 5.052, 7.705], [5.796, 9.797, 7.706], [-1.56, 3.428, 7.727], [-2.418, 8.262, 7.72], [-1.454, 3.498, 9.343], [-2.313, 8.365, 9.33], [3.222, 1.861, 9.439], [2.266, 6.698, 9.293], [7.533, 0.278, 9.48], [6.873, 5.123, 9.323], [5.909, 9.885, 9.32], [-0.463, 4.683, 9.762], [-1.299, 9.501, 9.837], [4.221, 3.068, 9.755], [3.282, 7.884, 9.642], [8.656, 1.414, 9.67], [7.897, 6.281, 9.746], [-5.933, 11.04, 9.728], [1.744, 2.175, 9.993], [0.814, 6.96, 9.935], [6.345, 0.532, 10.543], [5.414, 5.392, 9.951], [4.44, 10.178, 9.918], [9.954, 3.688, 9.963], [-3.781, 8.614, 9.957], [0.465, 1.444, 9.335], [-0.477, 6.225, 9.304], [-1.455, 10.843, 10.725], [4.151, 4.617, 9.316], [3.164, 9.443, 9.246], [8.679, 2.967, 9.281], [7.834, 7.834, 9.317], [-0.877, 2.101, 9.893], [-1.801, 6.928, 9.856], [3.753, 0.517, 10.111], [2.809, 5.292, 9.863], [1.785, 10.015, 9.811], [7.365, 3.685, 9.847], [6.472, 8.478, 9.864], [-2.255, 11.79, 7.301], [-1.789, 10.434, 12.661]], "held_atoms": [0, 1, 2, 3, 4, 5, 6, 7, 8, 9, 10, 11, 12, 13, 14, 15, 16, 17, 18, 19, 20, 21, 22, 23, 24, 25, 26, 27, 28, 29, 30, 31, 32, 33, 34, 35, 36, 37, 38, 39, 40, 41, 42, 43, 44, 45, 46, 47, 48, 49, 50, 51, 52, 53, 54, 55], "kicked_atoms": [114, 127], "direction_of_the_kick": [0, 0, 1], "moves_of_over_0.2_Å_by_the_end_of_the_trial_at_36.61_eV": {"O 56": [0.15, 0.13, 0.23], "O 58": [0.04, 0.14, 0.38], "O 65": [0.19, 0.08, 0.09], "O 69": [0.22, 0.08, 0.07], "Si 70": [0.2, -0.03, 0.13], "Si 72": [-0.07, -0.02, 0.24], "O 77": [0.22, 0.09, 0.15], "O 79": [-0.1, -0.1, -0.26], "O 82": [-0.04, -0.29, 0.09], "O 84": [0.03, -0.42, 0.34], "O 86": [-0.77, -0.21, 0.61], "O 90": [-0.05, 0.23, 0.24], "Si 92": [-0.1, 0.11, 0.27], "Si 93": [0.1, -0.16, 0.33], "Si 95": [-0.36, -0.16, 0.47], "O 98": [-0.25, 0.11, 0.01], "O 99": [-0.05, -0.04, 0.55], "O 102": [-0.48, -0.03, 0.37], "O 105": [0.08, -0.25, 0.34], "O 107": [0.11, -0.18, 0.89], "O 110": [-0.03, -0.37, 0.03], "O 111": [-0.16, 0.03, 0.12], "Si 114": [0.57, 0.5, 4.94], "Si 117": [-0.15, -0.15, 0.1], "O 119": [0.18, 0.09, 0.04], "O 121": [0.23, 0.09, 0.63], "H 126": [-0.16, -0.66, 0.2], "Cl 127": [0.3, 0.33, 7.44]}}, "notes_on_the_results": {"doubts": ["A kick of 22.18 eV already tears Cl off the Si, which stays. So the kick that the Si needs doesn't show how strongly it's held."]}, "run_times": ["r²SCAN relaxation in VASP (128 atoms): 666 s on 32 vCPUs (AMD EPYC).", "single point in VASP (r²SCAN), 8 runs (126 to 128 atoms): 88 to 924 s each on 32 vCPUs (AMD EPYC, Intel Xeon).", "single points of a free atom or molecule in VASP, in several spin states (r²SCAN), 5 runs (2 atoms): 38 to 143 s each on 16 vCPUs (AMD EPYC, Intel Xeon).", "a leg of a r²SCAN trajectory in VASP, 18 runs (128 atoms): 1,306 to 5,805 s each on 32 vCPUs (AMD EPYC, Intel Xeon).", "single points in VASP (r²SCAN, r²SCAN+rVV10, PBEsol, RPBE), 2 runs (126 to 128 atoms): 143 to 388 s each on 32 vCPUs (AMD EPYC, Intel Xeon).", "single points of a free atom or molecule in VASP, in several spin states (r²SCAN, r²SCAN+rVV10, PBEsol, RPBE) (2 atoms): 78 s on 16 vCPUs (AMD EPYC).", "r²SCAN single point in VASP, with Bader's charges by critic2 (128 atoms): 150 s on 32 vCPUs (AMD EPYC).", "single points in VASP (r²SCAN, HSE06), 2 runs (126 to 128 atoms): 580 to 903 s each on 32 vCPUs (AMD EPYC).", "single points of a free atom or molecule in VASP, in several spin states (r²SCAN, HSE06) (2 atoms): 66 s on 16 vCPUs (AMD EPYC)."]}